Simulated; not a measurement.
{"formula": "CoInSb", "space_group": "F-43m", "property": "optical response and colour of a metal", "method": {"name": "r²SCAN", "program": "dft", "known_error": "In our tests on 21 metals, its reflectance near 633 nm missed the measured one by 4 percentage points in the median, but by 19 to 28 in copper, TiN and AuAl₂, and in an earlier test by 38 in VN."}, "notes": ["The spectrum is that of independent particles, without local fields or spin–orbit coupling. The free electrons' damping isn't calculated, but taken as 0.1 eV. The transitions between bands are smeared by 0.1 eV, and their lifetimes, which would smooth peaks and dips, are left out.", "A reflectance is a flat surface's at normal incidence, and the colour is that of its mirror reflection in daylight. They and ε are means over polarisations. The film is free-standing and has that mean ε, and the sunlight is AM1.5G. The sphere is far smaller than the wavelength, and a value for a range is a mean over photon energy. The dip is the lowest clear local minimum from 390 to 750 nm, and its place is only rough.", "These are the figures of the magnetic order that is given, and can change much with that order. The plasma energy and colour can be far off if the moments are false. Its magnetic order, with its orbitals, has less symmetry than the structure, and so adds to any difference between polarisations. Domains, or warmth, would average that part out.", "The lowest plasmon is taken as the first energy at which ε₁ rises through zero with an ε₂ under 2, or under 5 if that zero is sharp. The strongest peak of energy loss can lie far higher. Over 8 eV ε₁ often grazes zero, so the plasmon can be many eV wide, and another zero could have counted. Its energy hasn't been tested against measurement.", "The remaining notes are on the crystal's structure and ground state.", "r²SCAN puts the magnetic metals Cr, Fe and Co too low in energy beside many of their compounds, so one that has been made can seem unstable, most of all where that element is among its competing phases."], "caution": "The crystal's structure or ground state is in some doubt; see the notes after the results.", "values": {"unscreened_plasma_energy_of_free_electrons_eV": 3.65, "polarisation_of_plasmon_and_onset": "in the direction in which the crystal conducts best", "lowest_plasmon_eV": 14.6, "interband_onset_eV": null, "reflectance_percent": {"450 nm": 38, "550 nm": 55, "633 nm": 53, "650 nm": 51}, "permittivity_at_633_nm": {"ε1": 7.5, "ε2": 24}, "dip_in_reflectance": {"wavelength_nm": 450, "reflectance_percent": 38}, "interband_ε2": {"0.5 eV": 62, "0.75 eV": 35, "1 eV": 27, "1.25 eV": 20, "1.5 eV": 17, "2 eV": 25, "3 eV": 15, "5 eV": 9.6}, "colour_CIELAB": {"L*": 79, "a*": -5, "b*": 14, "C*": 15}, "sunlight_absorbed_by_an_opaque_piece_percent": 46, "daylight_through_a_10_nm_film_percent": 22, "width_of_hyperbolic_range_eV": null, "absorption_of_a_small_sphere_in_water_um2_per_um3": {"400 to 700 nm": 14, "700 to 1350 nm": 6.2}, "mean_interband_ε2_from_800_to_2500_nm": 28}, "structure": {"cell": {"a": 6.166}, "sites": [["Co", "4a", 0, 0, 0], ["In", "4c", 0.25, 0.25, 0.25], ["Sb", "4d", 0.75, 0.75, 0.75]], "relaxed_in": "r²SCAN", "starting_structure": "a calculated one from the Alexandria database"}, "ground_state": {"method": "r²SCAN", "program": "dft", "energy_above_hull_meV_per_atom": 196, "magnetic_order": "antiferromagnetic"}, "notes_on_the_results": {"notes": ["The free electrons' plasma energy is 3.65 eV (4.2 at 10° from a, 4.2 at 10° from b and 2.3 along c). The plasmon is given for light polarised in the direction in which the crystal conducts best. That polarisation's ε₁ first rises through zero at 1.28 eV, but with an ε₂ of 18 that is too damped to count as a plasmon. The lowest zero that is sharp, or has little loss, is the plasmon at 14.60 eV.", "Up to 8 eV, the mean ε₂ of the transitions between bands has local peaks of 25 at 2.0 eV, 25 at 4.5 eV and 7.1 at 6.4 eV. For light polarised in the direction in which the crystal conducts best, the ε₂ of the transitions between bands is already over 1 at 0.3 eV, the lowest energy that is looked at, so no onset is given. A clear window, in which it stays under 1 just above the plasmon, is looked for only where the plasmon lies under 5 eV.", "At 633 nm, depending on the polarisation, the reflectance runs from 51 to 54%, a contrast of 2 points by the unrounded values.", "Between 0.5 and 5 eV, a small sphere of it in water absorbs with its most prominent peak at 2.56 eV, where its cross-section for each volume is 22 μm² per μm³ and ε is −0.08 + 10i for the polarisation that absorbs most. By 5 eV that cross-section has risen further, to 42. The sphere's plasmon needs ε₁ near −3.5 and a small ε₂.", "From 2.10 eV to 2.32 eV, ε₁ is negative for one polarisation and positive for another, and that is the widest of several such stretches. But to count as hyperbolic it has to be larger in size than ε₂ in both, and no such range is 0.05 eV wide. Within that stretch it comes nearest at 2.20 eV, where ε is −3.1 + 21i along a and 2.7 + 21i along c.", "The order of its spins splits polarisations that the structure makes alike, so its contrast between polarisations and any hyperbolic range may owe something to that order, and aren't given as values.", "The remaining notes are on the crystal's structure and ground state.", "Only some starts reach its moments, and DFT often gives such a metal moments that the real one lacks, so this one's may not be real."]}, "run_times": {"this_property": ["r²SCAN single point with independent-particle optics (6 atoms, 2,048 k-points, 91 bands, k·p interpolation between the k-points, spin-polarised): 56 s on 16 vCPUs (AMD EPYC)."]}}